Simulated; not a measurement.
{"series": "F, at the vacancy that O200 leaves in a stack of SiO₂ on Si(001) (model 3), and in stacks of the same bonding, by the channel's share of Ge", "what_changes": "the channel's share of Ge", "about": "These values are gathered from the members' own records, and the series may have further members that aren't given here. A pair of members is compared in the methods that have both. The methods disagree on it if two put it in opposite orders, each by more than any stated margin, and it's otherwise too close to tell if one is within that margin. Signs are counted likewise. A percentage is null where the mean size is within the margin. Agreement between methods doesn't show that they're right.", "quantities": [{"quantity": "the binding energy against the free atoms or radicals, in eV, with the Fermi level at mid-gap in the material that each member names", "methods_and_checks": [{"for": ["0%: a vacancy of O, with Si"], "about": "Plane-wave PAW DFT, with waves that fade out about a cutoff of 510 eV and end at 561, the one k-point (¼, ¼, ¼) and 0.01 eV of Gaussian smearing. The meta-GGA r²SCAN and the screened hybrid HSE06 each relaxed all the atoms, at a fixed lattice. The learned potential PET-MAD proposed the forms. Each defect is in its lowest held charge, and a group such as OH is whole unless a note says otherwise. A layer's band edges are calculated apart, in the same functional on a k-mesh, and lined up by the potential at its inner atoms. They are the bulk material's, and lack a thin layer's confinement, though a monolayer's are those of the lone sheet. A crystal's have r²SCAN's shift from spin–orbit coupling, which nothing else has, and a glass's lie in the tails of its bands. Against 10 measured activation energies of H₂'s reaction with dangling bonds and of the H's loss, with zero-point terms, HSE06 was 0.35 eV off on average (16% of their size). That missed our marks, but beat predicting no change between like cases. The others' mean misses were: HISS 0.36 eV (17%), r²SCAN 0.39 eV (18%). At the Si and Ge of a channel, its barriers counted from H₂ in the gas were on average 0.33 eV too low (21%), and its energies to free an H atom 0.48 eV too high (18%). Some of the measured barriers count from H₂ dissolved in the oxide, which could move that first error by 0.1 eV (6%) either way. Those are all in Si, SiGe, SiC or SiO₂, and no other material's, passivant's or step's energy was checked. r²SCAN's anharmonic X–H stretches were on average 2.6% from 12 measured ones, some of them on free surfaces. That failed our check, as it did no better between like cases than predicting no change. Against 10 measured levels of dangling bonds at Si and SiC under SiO₂, HSE06 was 0.58 eV off on average (28% of the gap). That failed our check, as it did no better between like cases than predicting no change. On Si its +1/0 levels were on average 0.31 eV too low (28%), and its 0/−1 levels 0.13 eV too high (12%). On SiC those of a C adatom over a second-layer C, which may not be the measured centre, were 2.01 eV too high (62%). Against 46 measured levels of main-group defects in bulk crystals, placed in the middle of such stacks' channels, HSE06 gave a value for 43, and was 0.13 eV off on average (7% of the gap). That missed our marks, but beat predicting no change between like cases. Against 24 measured levels of transition metals placed likewise, HSE06 was 0.18 eV off on average (13% of the gap). That passed our check. Against 9 measured levels in insulators, which are less surely assigned, HSE06 gave a value for 7, and was 0.54 eV off on average (8% of the insulator's calculated gap), mostly too low. That missed our marks, but beat predicting no change between like cases. Against 36 measured valence offsets at insulators, HSE06 was 0.73 eV off on average (36% of their size), mostly too low. That missed our marks, but beat predicting no change between like cases. HSE06's isotropic hyperfine couplings were a median of 22% from 9 measured ones. That missed our marks, but beat predicting no change between like cases. For SiO₂ on Si(001) (model 3), the HSE06 barrier for holes from Si into amorphous SiO₂, as a mean over its interfaces, is 0.69 eV (15%) under the median of 4 laboratories' measurements. For SiO₂ on Si(001) (model 3), the HSE06 barrier for electrons from the valence edge of Si into amorphous SiO₂, as a mean over its interfaces, is 0.55 eV (13%) under the median of 2 laboratories' measurements. On SiO₂ on Si(001) (model 3): The disorder of so small a cell leaves a built-in field of about 0.5 V/nm in the film, in HSE06, which shifts its levels with depth."}, {"for": ["25%: a vacancy of O, with Si₀.₇₅Ge₀.₂₅"], "about": "Plane-wave PAW DFT, with waves that fade out about a cutoff of 510 eV and end at 561, the one k-point (¼, ¼, ¼) and 0.01 eV of Gaussian smearing. The meta-GGA r²SCAN and the screened hybrid HSE06 each relaxed all the atoms, at a fixed lattice. The learned potential PET-MAD proposed the forms. Each defect is in its lowest held charge, and a group such as OH is whole unless a note says otherwise. A layer's band edges are calculated apart, in the same functional on a k-mesh, and lined up by the potential at its inner atoms. They are the bulk material's, and lack a thin layer's confinement, though a monolayer's are those of the lone sheet. A crystal's have r²SCAN's shift from spin–orbit coupling, which nothing else has, and a glass's lie in the tails of its bands. Against 10 measured activation energies of H₂'s reaction with dangling bonds and of the H's loss, with zero-point terms, HSE06 was 0.35 eV off on average (16% of their size). That missed our marks, but beat predicting no change between like cases. The others' mean misses were: HISS 0.36 eV (17%), r²SCAN 0.39 eV (18%). At the Si and Ge of a channel, its barriers counted from H₂ in the gas were on average 0.33 eV too low (21%), and its energies to free an H atom 0.48 eV too high (18%). Some of the measured barriers count from H₂ dissolved in the oxide, which could move that first error by 0.1 eV (6%) either way. Those are all in Si, SiGe, SiC or SiO₂, and no other material's, passivant's or step's energy was checked. r²SCAN's anharmonic X–H stretches were on average 2.6% from 12 measured ones, some of them on free surfaces. That failed our check, as it did no better between like cases than predicting no change. Against 10 measured levels of dangling bonds at Si and SiC under SiO₂, HSE06 was 0.58 eV off on average (28% of the gap). That failed our check, as it did no better between like cases than predicting no change. On Si its +1/0 levels were on average 0.31 eV too low (28%), and its 0/−1 levels 0.13 eV too high (12%). On SiC those of a C adatom over a second-layer C, which may not be the measured centre, were 2.01 eV too high (62%). Against 46 measured levels of main-group defects in bulk crystals, placed in the middle of such stacks' channels, HSE06 gave a value for 43, and was 0.13 eV off on average (7% of the gap). That missed our marks, but beat predicting no change between like cases. Against 24 measured levels of transition metals placed likewise, HSE06 was 0.18 eV off on average (13% of the gap). That passed our check. Against 9 measured levels in insulators, which are less surely assigned, HSE06 gave a value for 7, and was 0.54 eV off on average (8% of the insulator's calculated gap), mostly too low. That missed our marks, but beat predicting no change between like cases. Against 36 measured valence offsets at insulators, HSE06 was 0.73 eV off on average (36% of their size), mostly too low. That missed our marks, but beat predicting no change between like cases. HSE06's isotropic hyperfine couplings were a median of 22% from 9 measured ones. That missed our marks, but beat predicting no change between like cases. On SiO₂ on strained Si₀.₇₅Ge₀.₂₅(001): The disorder of so small a cell leaves a built-in field of about 0.5 V/nm in the film, in HSE06, which shifts its levels with depth. The alloy's order has two planes of pure Si and two of half Ge in turn, which a trend with depth will follow. The three planes beside interface 2 have no Ge."}], "members": [{"member": "0%: a vacancy of O, with Si", "note": "At mid-gap HSE06 has the charge 0 when bare, and +1 with the passivant. Bare: In charge 0 the atoms ended in different forms in HSE06 and r²SCAN, so part of their difference is one of structure.", "HSE06": 4.47, "HISS": 4.68, "r²SCAN": 4.71}, {"member": "25%: a vacancy of O, with Si₀.₇₅Ge₀.₂₅", "note": "At mid-gap HSE06 has the charge 0 when bare, and +1 with the passivant.", "HSE06": 4.39, "HISS": 4.69, "r²SCAN": 4.55}], "agreement": {"margin": 0.05, "all methods": {"on_each_member's_sign": {"agree": 2, "disagree": 0}, "on_each_pair's_order": {"agree": 0, "disagree": 0, "too_close_to_tell": 1}}, "HISS against HSE06": {"on_each_member's_sign": {"agree": 2, "disagree": 0}, "on_each_pair's_order": {"agree": 0, "disagree": 0, "too_close_to_tell": 1}, "mean_difference": 0.255, "mean_absolute_difference_as_percent_of_the_mean_size": 5.8, "mean_absolute_difference_in_changes_between_members_as_percent_of_their_mean_size": 112.5}, "r²SCAN against HSE06": {"on_each_member's_sign": {"agree": 2, "disagree": 0}, "on_each_pair's_order": {"agree": 1, "disagree": 0}, "mean_difference": 0.2, "mean_absolute_difference_as_percent_of_the_mean_size": 4.5, "mean_absolute_difference_in_changes_between_members_as_percent_of_their_mean_size": 100.0}}}, {"quantity": "the energy that passivation takes up, in eV, with atoms exchanged with their elements and the Fermi level at mid-gap in the material that each member names", "methods_and_checks": [{"for": ["0%: a vacancy of O, with Si"], "about": "Plane-wave PAW DFT, with waves that fade out about a cutoff of 510 eV and end at 561, the one k-point (¼, ¼, ¼) and 0.01 eV of Gaussian smearing. The meta-GGA r²SCAN and the screened hybrid HSE06 each relaxed all the atoms, at a fixed lattice. The learned potential PET-MAD proposed the forms. Each defect is in its lowest held charge, and a group such as OH is whole unless a note says otherwise. A layer's band edges are calculated apart, in the same functional on a k-mesh, and lined up by the potential at its inner atoms. They are the bulk material's, and lack a thin layer's confinement, though a monolayer's are those of the lone sheet. A crystal's have r²SCAN's shift from spin–orbit coupling, which nothing else has, and a glass's lie in the tails of its bands. Against 10 measured activation energies of H₂'s reaction with dangling bonds and of the H's loss, with zero-point terms, HSE06 was 0.35 eV off on average (16% of their size). That missed our marks, but beat predicting no change between like cases. The others' mean misses were: HISS 0.36 eV (17%), r²SCAN 0.39 eV (18%). At the Si and Ge of a channel, its barriers counted from H₂ in the gas were on average 0.33 eV too low (21%), and its energies to free an H atom 0.48 eV too high (18%). Some of the measured barriers count from H₂ dissolved in the oxide, which could move that first error by 0.1 eV (6%) either way. Those are all in Si, SiGe, SiC or SiO₂, and no other material's, passivant's or step's energy was checked. r²SCAN's anharmonic X–H stretches were on average 2.6% from 12 measured ones, some of them on free surfaces. That failed our check, as it did no better between like cases than predicting no change. Against 10 measured levels of dangling bonds at Si and SiC under SiO₂, HSE06 was 0.58 eV off on average (28% of the gap). That failed our check, as it did no better between like cases than predicting no change. On Si its +1/0 levels were on average 0.31 eV too low (28%), and its 0/−1 levels 0.13 eV too high (12%). On SiC those of a C adatom over a second-layer C, which may not be the measured centre, were 2.01 eV too high (62%). Against 46 measured levels of main-group defects in bulk crystals, placed in the middle of such stacks' channels, HSE06 gave a value for 43, and was 0.13 eV off on average (7% of the gap). That missed our marks, but beat predicting no change between like cases. Against 24 measured levels of transition metals placed likewise, HSE06 was 0.18 eV off on average (13% of the gap). That passed our check. Against 9 measured levels in insulators, which are less surely assigned, HSE06 gave a value for 7, and was 0.54 eV off on average (8% of the insulator's calculated gap), mostly too low. That missed our marks, but beat predicting no change between like cases. Against 36 measured valence offsets at insulators, HSE06 was 0.73 eV off on average (36% of their size), mostly too low. That missed our marks, but beat predicting no change between like cases. HSE06's isotropic hyperfine couplings were a median of 22% from 9 measured ones. That missed our marks, but beat predicting no change between like cases. For SiO₂ on Si(001) (model 3), the HSE06 barrier for holes from Si into amorphous SiO₂, as a mean over its interfaces, is 0.69 eV (15%) under the median of 4 laboratories' measurements. For SiO₂ on Si(001) (model 3), the HSE06 barrier for electrons from the valence edge of Si into amorphous SiO₂, as a mean over its interfaces, is 0.55 eV (13%) under the median of 2 laboratories' measurements. On SiO₂ on Si(001) (model 3): The disorder of so small a cell leaves a built-in field of about 0.5 V/nm in the film, in HSE06, which shifts its levels with depth."}, {"for": ["25%: a vacancy of O, with Si₀.₇₅Ge₀.₂₅"], "about": "Plane-wave PAW DFT, with waves that fade out about a cutoff of 510 eV and end at 561, the one k-point (¼, ¼, ¼) and 0.01 eV of Gaussian smearing. The meta-GGA r²SCAN and the screened hybrid HSE06 each relaxed all the atoms, at a fixed lattice. The learned potential PET-MAD proposed the forms. Each defect is in its lowest held charge, and a group such as OH is whole unless a note says otherwise. A layer's band edges are calculated apart, in the same functional on a k-mesh, and lined up by the potential at its inner atoms. They are the bulk material's, and lack a thin layer's confinement, though a monolayer's are those of the lone sheet. A crystal's have r²SCAN's shift from spin–orbit coupling, which nothing else has, and a glass's lie in the tails of its bands. Against 10 measured activation energies of H₂'s reaction with dangling bonds and of the H's loss, with zero-point terms, HSE06 was 0.35 eV off on average (16% of their size). That missed our marks, but beat predicting no change between like cases. The others' mean misses were: HISS 0.36 eV (17%), r²SCAN 0.39 eV (18%). At the Si and Ge of a channel, its barriers counted from H₂ in the gas were on average 0.33 eV too low (21%), and its energies to free an H atom 0.48 eV too high (18%). Some of the measured barriers count from H₂ dissolved in the oxide, which could move that first error by 0.1 eV (6%) either way. Those are all in Si, SiGe, SiC or SiO₂, and no other material's, passivant's or step's energy was checked. r²SCAN's anharmonic X–H stretches were on average 2.6% from 12 measured ones, some of them on free surfaces. That failed our check, as it did no better between like cases than predicting no change. Against 10 measured levels of dangling bonds at Si and SiC under SiO₂, HSE06 was 0.58 eV off on average (28% of the gap). That failed our check, as it did no better between like cases than predicting no change. On Si its +1/0 levels were on average 0.31 eV too low (28%), and its 0/−1 levels 0.13 eV too high (12%). On SiC those of a C adatom over a second-layer C, which may not be the measured centre, were 2.01 eV too high (62%). Against 46 measured levels of main-group defects in bulk crystals, placed in the middle of such stacks' channels, HSE06 gave a value for 43, and was 0.13 eV off on average (7% of the gap). That missed our marks, but beat predicting no change between like cases. Against 24 measured levels of transition metals placed likewise, HSE06 was 0.18 eV off on average (13% of the gap). That passed our check. Against 9 measured levels in insulators, which are less surely assigned, HSE06 gave a value for 7, and was 0.54 eV off on average (8% of the insulator's calculated gap), mostly too low. That missed our marks, but beat predicting no change between like cases. Against 36 measured valence offsets at insulators, HSE06 was 0.73 eV off on average (36% of their size), mostly too low. That missed our marks, but beat predicting no change between like cases. HSE06's isotropic hyperfine couplings were a median of 22% from 9 measured ones. That missed our marks, but beat predicting no change between like cases. On SiO₂ on strained Si₀.₇₅Ge₀.₂₅(001): The disorder of so small a cell leaves a built-in field of about 0.5 V/nm in the film, in HSE06, which shifts its levels with depth. The alloy's order has two planes of pure Si and two of half Ge in turn, which a trend with depth will follow. The three planes beside interface 2 have no Ge."}], "members": [{"member": "0%: a vacancy of O, with Si", "note": "At mid-gap HSE06 has the charge 0 when bare, and +1 with the passivant. Bare: In charge 0 the atoms ended in different forms in HSE06 and r²SCAN, so part of their difference is one of structure.", "HSE06": -3.69, "HISS": -4.03, "r²SCAN": -3.85}, {"member": "25%: a vacancy of O, with Si₀.₇₅Ge₀.₂₅", "note": "At mid-gap HSE06 has the charge 0 when bare, and +1 with the passivant.", "HSE06": -3.61, "HISS": -4.04, "r²SCAN": -3.7}], "agreement": {"margin": 0.05, "all methods": {"on_each_member's_sign": {"agree": 2, "disagree": 0}, "on_each_pair's_order": {"agree": 0, "disagree": 0, "too_close_to_tell": 1}}, "HISS against HSE06": {"on_each_member's_sign": {"agree": 2, "disagree": 0}, "on_each_pair's_order": {"agree": 0, "disagree": 0, "too_close_to_tell": 1}, "mean_difference": -0.385, "mean_absolute_difference_as_percent_of_the_mean_size": 10.5, "mean_absolute_difference_in_changes_between_members_as_percent_of_their_mean_size": 112.5}, "r²SCAN against HSE06": {"on_each_member's_sign": {"agree": 2, "disagree": 0}, "on_each_pair's_order": {"agree": 1, "disagree": 0}, "mean_difference": -0.125, "mean_absolute_difference_as_percent_of_the_mean_size": 3.4, "mean_absolute_difference_in_changes_between_members_as_percent_of_their_mean_size": 87.5}}}, {"quantity": "the level +1/0 with the passivant, in eV over the valence edge of the material that each member names", "methods_and_checks": [{"for": ["0%: a vacancy of O, with Si"], "about": "Plane-wave PAW DFT, with waves that fade out about a cutoff of 510 eV and end at 561, the one k-point (¼, ¼, ¼) and 0.01 eV of Gaussian smearing. The meta-GGA r²SCAN and the screened hybrid HSE06 each relaxed all the atoms, at a fixed lattice. The learned potential PET-MAD proposed the forms. Each defect is in its lowest held charge, and a group such as OH is whole unless a note says otherwise. A layer's band edges are calculated apart, in the same functional on a k-mesh, and lined up by the potential at its inner atoms. They are the bulk material's, and lack a thin layer's confinement, though a monolayer's are those of the lone sheet. A crystal's have r²SCAN's shift from spin–orbit coupling, which nothing else has, and a glass's lie in the tails of its bands. Against 10 measured activation energies of H₂'s reaction with dangling bonds and of the H's loss, with zero-point terms, HSE06 was 0.35 eV off on average (16% of their size). That missed our marks, but beat predicting no change between like cases. The others' mean misses were: HISS 0.36 eV (17%), r²SCAN 0.39 eV (18%). At the Si and Ge of a channel, its barriers counted from H₂ in the gas were on average 0.33 eV too low (21%), and its energies to free an H atom 0.48 eV too high (18%). Some of the measured barriers count from H₂ dissolved in the oxide, which could move that first error by 0.1 eV (6%) either way. Those are all in Si, SiGe, SiC or SiO₂, and no other material's, passivant's or step's energy was checked. r²SCAN's anharmonic X–H stretches were on average 2.6% from 12 measured ones, some of them on free surfaces. That failed our check, as it did no better between like cases than predicting no change. Against 10 measured levels of dangling bonds at Si and SiC under SiO₂, HSE06 was 0.58 eV off on average (28% of the gap). That failed our check, as it did no better between like cases than predicting no change. On Si its +1/0 levels were on average 0.31 eV too low (28%), and its 0/−1 levels 0.13 eV too high (12%). On SiC those of a C adatom over a second-layer C, which may not be the measured centre, were 2.01 eV too high (62%). Against 46 measured levels of main-group defects in bulk crystals, placed in the middle of such stacks' channels, HSE06 gave a value for 43, and was 0.13 eV off on average (7% of the gap). That missed our marks, but beat predicting no change between like cases. Against 24 measured levels of transition metals placed likewise, HSE06 was 0.18 eV off on average (13% of the gap). That passed our check. Against 9 measured levels in insulators, which are less surely assigned, HSE06 gave a value for 7, and was 0.54 eV off on average (8% of the insulator's calculated gap), mostly too low. That missed our marks, but beat predicting no change between like cases. Against 36 measured valence offsets at insulators, HSE06 was 0.73 eV off on average (36% of their size), mostly too low. That missed our marks, but beat predicting no change between like cases. HSE06's isotropic hyperfine couplings were a median of 22% from 9 measured ones. That missed our marks, but beat predicting no change between like cases. For SiO₂ on Si(001) (model 3), the HSE06 barrier for holes from Si into amorphous SiO₂, as a mean over its interfaces, is 0.69 eV (15%) under the median of 4 laboratories' measurements. For SiO₂ on Si(001) (model 3), the HSE06 barrier for electrons from the valence edge of Si into amorphous SiO₂, as a mean over its interfaces, is 0.55 eV (13%) under the median of 2 laboratories' measurements. On SiO₂ on Si(001) (model 3): The disorder of so small a cell leaves a built-in field of about 0.5 V/nm in the film, in HSE06, which shifts its levels with depth."}, {"for": ["25%: a vacancy of O, with Si₀.₇₅Ge₀.₂₅"], "about": "Plane-wave PAW DFT, with waves that fade out about a cutoff of 510 eV and end at 561, the one k-point (¼, ¼, ¼) and 0.01 eV of Gaussian smearing. The meta-GGA r²SCAN and the screened hybrid HSE06 each relaxed all the atoms, at a fixed lattice. The learned potential PET-MAD proposed the forms. Each defect is in its lowest held charge, and a group such as OH is whole unless a note says otherwise. A layer's band edges are calculated apart, in the same functional on a k-mesh, and lined up by the potential at its inner atoms. They are the bulk material's, and lack a thin layer's confinement, though a monolayer's are those of the lone sheet. A crystal's have r²SCAN's shift from spin–orbit coupling, which nothing else has, and a glass's lie in the tails of its bands. Against 10 measured activation energies of H₂'s reaction with dangling bonds and of the H's loss, with zero-point terms, HSE06 was 0.35 eV off on average (16% of their size). That missed our marks, but beat predicting no change between like cases. The others' mean misses were: HISS 0.36 eV (17%), r²SCAN 0.39 eV (18%). At the Si and Ge of a channel, its barriers counted from H₂ in the gas were on average 0.33 eV too low (21%), and its energies to free an H atom 0.48 eV too high (18%). Some of the measured barriers count from H₂ dissolved in the oxide, which could move that first error by 0.1 eV (6%) either way. Those are all in Si, SiGe, SiC or SiO₂, and no other material's, passivant's or step's energy was checked. r²SCAN's anharmonic X–H stretches were on average 2.6% from 12 measured ones, some of them on free surfaces. That failed our check, as it did no better between like cases than predicting no change. Against 10 measured levels of dangling bonds at Si and SiC under SiO₂, HSE06 was 0.58 eV off on average (28% of the gap). That failed our check, as it did no better between like cases than predicting no change. On Si its +1/0 levels were on average 0.31 eV too low (28%), and its 0/−1 levels 0.13 eV too high (12%). On SiC those of a C adatom over a second-layer C, which may not be the measured centre, were 2.01 eV too high (62%). Against 46 measured levels of main-group defects in bulk crystals, placed in the middle of such stacks' channels, HSE06 gave a value for 43, and was 0.13 eV off on average (7% of the gap). That missed our marks, but beat predicting no change between like cases. Against 24 measured levels of transition metals placed likewise, HSE06 was 0.18 eV off on average (13% of the gap). That passed our check. Against 9 measured levels in insulators, which are less surely assigned, HSE06 gave a value for 7, and was 0.54 eV off on average (8% of the insulator's calculated gap), mostly too low. That missed our marks, but beat predicting no change between like cases. Against 36 measured valence offsets at insulators, HSE06 was 0.73 eV off on average (36% of their size), mostly too low. That missed our marks, but beat predicting no change between like cases. HSE06's isotropic hyperfine couplings were a median of 22% from 9 measured ones. That missed our marks, but beat predicting no change between like cases. On SiO₂ on strained Si₀.₇₅Ge₀.₂₅(001): The disorder of so small a cell leaves a built-in field of about 0.5 V/nm in the film, in HSE06, which shifts its levels with depth. The alloy's order has two planes of pure Si and two of half Ge in turn, which a trend with depth will follow. The three planes beside interface 2 have no Ge."}], "members": [{"member": "0%: a vacancy of O, with Si", "note": "Bare: In charge 0 the atoms ended in different forms in HSE06 and r²SCAN, so part of their difference is one of structure.", "HSE06": 0.81, "HISS": 0.96, "TASK": 0.47, "r²SCAN": 0.47}, {"member": "25%: a vacancy of O, with Si₀.₇₅Ge₀.₂₅", "HSE06": 0.59, "HISS": 0.71, "TASK": 0.26, "r²SCAN": 0.27}], "agreement": {"margin": 0.05, "HISS against HSE06": {"on_each_member's_sign": {"agree": 2, "disagree": 0}, "on_each_pair's_order": {"agree": 1, "disagree": 0}, "mean_difference": 0.135, "mean_absolute_difference_as_percent_of_the_mean_size": 19.3, "mean_absolute_difference_in_changes_between_members_as_percent_of_their_mean_size": 13.6}, "TASK against HSE06": {"on_each_member's_sign": {"agree": 2, "disagree": 0}, "on_each_pair's_order": {"agree": 1, "disagree": 0}, "mean_difference": -0.335, "mean_absolute_difference_as_percent_of_the_mean_size": 47.9, "mean_absolute_difference_in_changes_between_members_as_percent_of_their_mean_size": 4.5}, "r²SCAN against HSE06": {"on_each_member's_sign": {"agree": 2, "disagree": 0}, "on_each_pair's_order": {"agree": 1, "disagree": 0}, "mean_difference": -0.33, "mean_absolute_difference_as_percent_of_the_mean_size": 47.1, "mean_absolute_difference_in_changes_between_members_as_percent_of_their_mean_size": 9.1}}}, {"quantity": "the level 0/−1 with the passivant, in eV over the valence edge of the material that each member names", "methods_and_checks": [{"for": ["0%: a vacancy of O, with Si"], "about": "Plane-wave PAW DFT, with waves that fade out about a cutoff of 510 eV and end at 561, the one k-point (¼, ¼, ¼) and 0.01 eV of Gaussian smearing. The meta-GGA r²SCAN and the screened hybrid HSE06 each relaxed all the atoms, at a fixed lattice. The learned potential PET-MAD proposed the forms. Each defect is in its lowest held charge, and a group such as OH is whole unless a note says otherwise. A layer's band edges are calculated apart, in the same functional on a k-mesh, and lined up by the potential at its inner atoms. They are the bulk material's, and lack a thin layer's confinement, though a monolayer's are those of the lone sheet. A crystal's have r²SCAN's shift from spin–orbit coupling, which nothing else has, and a glass's lie in the tails of its bands. Against 10 measured activation energies of H₂'s reaction with dangling bonds and of the H's loss, with zero-point terms, HSE06 was 0.35 eV off on average (16% of their size). That missed our marks, but beat predicting no change between like cases. The others' mean misses were: HISS 0.36 eV (17%), r²SCAN 0.39 eV (18%). At the Si and Ge of a channel, its barriers counted from H₂ in the gas were on average 0.33 eV too low (21%), and its energies to free an H atom 0.48 eV too high (18%). Some of the measured barriers count from H₂ dissolved in the oxide, which could move that first error by 0.1 eV (6%) either way. Those are all in Si, SiGe, SiC or SiO₂, and no other material's, passivant's or step's energy was checked. r²SCAN's anharmonic X–H stretches were on average 2.6% from 12 measured ones, some of them on free surfaces. That failed our check, as it did no better between like cases than predicting no change. Against 10 measured levels of dangling bonds at Si and SiC under SiO₂, HSE06 was 0.58 eV off on average (28% of the gap). That failed our check, as it did no better between like cases than predicting no change. On Si its +1/0 levels were on average 0.31 eV too low (28%), and its 0/−1 levels 0.13 eV too high (12%). On SiC those of a C adatom over a second-layer C, which may not be the measured centre, were 2.01 eV too high (62%). Against 46 measured levels of main-group defects in bulk crystals, placed in the middle of such stacks' channels, HSE06 gave a value for 43, and was 0.13 eV off on average (7% of the gap). That missed our marks, but beat predicting no change between like cases. Against 24 measured levels of transition metals placed likewise, HSE06 was 0.18 eV off on average (13% of the gap). That passed our check. Against 9 measured levels in insulators, which are less surely assigned, HSE06 gave a value for 7, and was 0.54 eV off on average (8% of the insulator's calculated gap), mostly too low. That missed our marks, but beat predicting no change between like cases. Against 36 measured valence offsets at insulators, HSE06 was 0.73 eV off on average (36% of their size), mostly too low. That missed our marks, but beat predicting no change between like cases. HSE06's isotropic hyperfine couplings were a median of 22% from 9 measured ones. That missed our marks, but beat predicting no change between like cases. For SiO₂ on Si(001) (model 3), the HSE06 barrier for holes from Si into amorphous SiO₂, as a mean over its interfaces, is 0.69 eV (15%) under the median of 4 laboratories' measurements. For SiO₂ on Si(001) (model 3), the HSE06 barrier for electrons from the valence edge of Si into amorphous SiO₂, as a mean over its interfaces, is 0.55 eV (13%) under the median of 2 laboratories' measurements. On SiO₂ on Si(001) (model 3): The disorder of so small a cell leaves a built-in field of about 0.5 V/nm in the film, in HSE06, which shifts its levels with depth."}, {"for": ["25%: a vacancy of O, with Si₀.₇₅Ge₀.₂₅"], "about": "Plane-wave PAW DFT, with waves that fade out about a cutoff of 510 eV and end at 561, the one k-point (¼, ¼, ¼) and 0.01 eV of Gaussian smearing. The meta-GGA r²SCAN and the screened hybrid HSE06 each relaxed all the atoms, at a fixed lattice. The learned potential PET-MAD proposed the forms. Each defect is in its lowest held charge, and a group such as OH is whole unless a note says otherwise. A layer's band edges are calculated apart, in the same functional on a k-mesh, and lined up by the potential at its inner atoms. They are the bulk material's, and lack a thin layer's confinement, though a monolayer's are those of the lone sheet. A crystal's have r²SCAN's shift from spin–orbit coupling, which nothing else has, and a glass's lie in the tails of its bands. Against 10 measured activation energies of H₂'s reaction with dangling bonds and of the H's loss, with zero-point terms, HSE06 was 0.35 eV off on average (16% of their size). That missed our marks, but beat predicting no change between like cases. The others' mean misses were: HISS 0.36 eV (17%), r²SCAN 0.39 eV (18%). At the Si and Ge of a channel, its barriers counted from H₂ in the gas were on average 0.33 eV too low (21%), and its energies to free an H atom 0.48 eV too high (18%). Some of the measured barriers count from H₂ dissolved in the oxide, which could move that first error by 0.1 eV (6%) either way. Those are all in Si, SiGe, SiC or SiO₂, and no other material's, passivant's or step's energy was checked. r²SCAN's anharmonic X–H stretches were on average 2.6% from 12 measured ones, some of them on free surfaces. That failed our check, as it did no better between like cases than predicting no change. Against 10 measured levels of dangling bonds at Si and SiC under SiO₂, HSE06 was 0.58 eV off on average (28% of the gap). That failed our check, as it did no better between like cases than predicting no change. On Si its +1/0 levels were on average 0.31 eV too low (28%), and its 0/−1 levels 0.13 eV too high (12%). On SiC those of a C adatom over a second-layer C, which may not be the measured centre, were 2.01 eV too high (62%). Against 46 measured levels of main-group defects in bulk crystals, placed in the middle of such stacks' channels, HSE06 gave a value for 43, and was 0.13 eV off on average (7% of the gap). That missed our marks, but beat predicting no change between like cases. Against 24 measured levels of transition metals placed likewise, HSE06 was 0.18 eV off on average (13% of the gap). That passed our check. Against 9 measured levels in insulators, which are less surely assigned, HSE06 gave a value for 7, and was 0.54 eV off on average (8% of the insulator's calculated gap), mostly too low. That missed our marks, but beat predicting no change between like cases. Against 36 measured valence offsets at insulators, HSE06 was 0.73 eV off on average (36% of their size), mostly too low. That missed our marks, but beat predicting no change between like cases. HSE06's isotropic hyperfine couplings were a median of 22% from 9 measured ones. That missed our marks, but beat predicting no change between like cases. On SiO₂ on strained Si₀.₇₅Ge₀.₂₅(001): The disorder of so small a cell leaves a built-in field of about 0.5 V/nm in the film, in HSE06, which shifts its levels with depth. The alloy's order has two planes of pure Si and two of half Ge in turn, which a trend with depth will follow. The three planes beside interface 2 have no Ge."}], "members": [{"member": "0%: a vacancy of O, with Si", "note": "Bare: In charge 0 the atoms ended in different forms in HSE06 and r²SCAN, so part of their difference is one of structure.", "HSE06": 1.07, "HISS": 1.41, "TASK": 0.9, "r²SCAN": 0.8}, {"member": "25%: a vacancy of O, with Si₀.₇₅Ge₀.₂₅", "HSE06": 0.76, "HISS": 1.09, "TASK": 0.63, "r²SCAN": 0.52}], "agreement": {"margin": 0.05, "HISS against HSE06": {"on_each_member's_sign": {"agree": 2, "disagree": 0}, "on_each_pair's_order": {"agree": 1, "disagree": 0}, "mean_difference": 0.335, "mean_absolute_difference_as_percent_of_the_mean_size": 36.6, "mean_absolute_difference_in_changes_between_members_as_percent_of_their_mean_size": 3.2}, "TASK against HSE06": {"on_each_member's_sign": {"agree": 2, "disagree": 0}, "on_each_pair's_order": {"agree": 1, "disagree": 0}, "mean_difference": -0.15, "mean_absolute_difference_as_percent_of_the_mean_size": 16.4, "mean_absolute_difference_in_changes_between_members_as_percent_of_their_mean_size": 12.9}, "r²SCAN against HSE06": {"on_each_member's_sign": {"agree": 2, "disagree": 0}, "on_each_pair's_order": {"agree": 1, "disagree": 0}, "mean_difference": -0.255, "mean_absolute_difference_as_percent_of_the_mean_size": 27.9, "mean_absolute_difference_in_changes_between_members_as_percent_of_their_mean_size": 9.7}}}]}